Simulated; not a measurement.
{"formula": "Nd3CoAlS7", "space_group": "P6_3", "property": "lattice thermal conductivity", "of": {"temperature_K": 300}, "method": {"name": "harmonic phonons by finite displacements in r²SCAN", "program": "Our DFT code for the forces and phonopy 4.13 for the interpolation, with our own scripts for the force constants and sums"}, "notes": ["Its magnetic state has less symmetry than its space group, as has any distortion that comes with it, which can split modes, and where it makes two kinds of one named point, the softer is listed.", "Our tests of these vibrations against measurement had no crystal with a partly filled 4f shell in the core.", "The remaining notes are on the crystal's structure and ground state.", "Nd is calculated as trivalent, with its 4f electrons held in the core, so their moment and levels are left out. Its PAW file is pslibrary's, regenerated with an added f projector that was set by agreement with VASP.", "r²SCAN can choose the wrong magnetic order, or give one to a crystal that really has none."], "caution": "Some of these results are doubtful; see the notes after them.", "structure": {"cell": {"a": 9.903, "c": 6.196}, "sites": [["Nd", "6c", 0.153, 0.3765, 0], ["Co", "2a", 0, 0, 0.3145], ["Al", "2b", "1/3", "2/3", 0.4237], ["S", "2b", "1/3", "2/3", 0.7826], ["S", "6c", 0.0961, 0.23, 0.5806], ["S", "6c", 0.095, 0.5719, 0.278]], "relaxed_in": "r²SCAN", "starting_structure": "a calculated one from the Materials Project"}, "values": {"conductivity_W_per_m_K": null}, "ground_state": {"method": "r²SCAN", "program": "our DFT code", "energy_above_hull_meV_per_atom": 12, "magnetic_order_without_4f_moments": "antiferromagnetic", "kind_of_order_is_decided_in_this_method": false}, "notes_on_the_results": {"notes": ["No conductivity was calculated, since the Boltzmann equation needs every phonon to be real.", "Harmonic force constants are symmetric, but those from this crystal's frozen waves depart from that by up to 1.8 eV/Å², where under 0.01 is usual. So the waves' forces are unsound, perhaps because the electrons didn't keep one state as the atoms moved, and they don't show whether the crystal would distort. None of the spectrum's numbers counts as a value.", "There are imaginary modes at 4 of the 8 wavevectors that were calculated. The lowest calculated mode is 398i cm⁻¹ at M. It has 43% of its kinetic energy on Co, 41% on S and 15% on Nd. Co moves furthest.", "In a magnet with a gap, an imaginary mode of over half the spectrum's highest frequency may mean that the electrons' calculated state is itself unstable, or nearly so, to another order of charges or orbitals. Its size may then be far off, and it needn't show that the real crystal distorts.", "The remaining notes are on the crystal's structure and ground state.", "In its magnetic order, a distortion shifts atoms by up to 0.02 Å, which is averaged out in the structure that is given.", "Without a U, the gap in r²SCAN of a compound with moments on an open d shell can be several times too narrow."], "on_the_method": {"known_error": "This calculation's forces are unsound, so the errors that the method had in our tests don't apply to it."}}, "run_times": {"this_property": ["Our DFT code, r²SCAN single point, 184 runs (spin-polarised): from 3.8 min (48 atoms, 64 k-points) to 22 min (96 atoms, 32 k-points) on 16 vCPUs (AMD EPYC), summing to 26 h.", "Our DFT code, r²SCAN single point, 141 runs (96 atoms, 32 k-points, spin-polarised): 7.0 to 17 min each on 32 vCPUs, summing to 26 h.", "Our DFT code, PBEsol+U single point, 5 runs (48 atoms, spin-polarised): from 91 s (12 k-points) to 14 min (48 k-points) on 16 vCPUs (AMD EPYC), summing to 23 min.", "Our DFT code, PBEsol+U search for the lowest filling of the orbitals, 2 runs (48 atoms, 4 k-points, spin-polarised, light settings): 2.0 to 2.9 min each on 16 vCPUs (AMD EPYC).", "Our DFT code, PBEsol+U relaxation, 4 runs (48 atoms, spin-polarised): from 20 min (40 k-points, 2 steps) to 30 min (24 k-points, 8 steps) on 16 vCPUs (AMD EPYC), summing to 1.7 h.", "Our DFT code, PBEsol+U single point with band energies, 2 runs (48 atoms, 40 k-points, spin-polarised): 8.0 min (bands at 31 k-points) and 9.8 min (bands at 82 k-points) on 16 vCPUs (AMD EPYC).", "Our DFT code, PBEsol+U DFPT permittivity and Born charges with their ground state (48 atoms, 40 k-points, spin-polarised): 4.0 h on 32 vCPUs (Intel Xeon).", "phonopy, phonon spectrum and thermal properties from given force constants (24 atoms): 2 s on 4 vCPUs (AMD EPYC).", "phonopy, phonon density of states from given force constants (24 atoms): 1 s on 4 vCPUs (AMD EPYC).", "Together these used 1416 vCPU-hours."]}}